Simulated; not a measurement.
{"formula": "Rh7Pt", "space_group": "Fm-3m", "property": "relaxed structure and formation energy", "method": {"name": "r²SCAN", "program": "dft", "known_error": "On alloys and other crystals with few anions or none in our tests, it missed measured formation enthalpies by 0.05 eV per atom and volumes by 1.5% on average. Its competing phases and elements may have used any of our builds. Put on one zero, their energies agreed within 0.13 meV per atom in nine of ten, but about one magnetic run in fifty ended in another state."}, "notes": ["A learned potential took the relaxation's first steps, and DFT finished it. No distortion of lower symmetry was looked for, except any that an order of spins or orbitals brings, so the crystal may be unstable against one.", "The values with spin–orbit coupling rest on a further run, with no atom moved. All the others leave it out.", "The hull is built from a list of measured and predicted phases of these elements, in the same method. Most of those were relaxed by a learned potential and then loosely by DFT, which in a few left the potential's cell as it was.", "In our tests the cohesive energies of 22 transition metals missed by 0.4 eV per atom on average, and a compound carries its elements' errors in proportion.", "The states at the Fermi level are averaged over about 0.1 eV.", "A label such as Rh1 counts that element's sites, in the structure's order.", "The formation energy is relative to fcc Rh and fcc Pt.", "Our list of phases has no other structure of this formula, so none was compared."], "values": {"formation_energy_eV_per_atom": -0.006, "energy_above_hull_meV_per_atom": 7, "cohesive_energy_eV_per_atom": 5.48, "band_gap_eV": 0.0, "states_at_fermi_level_per_eV_per_atom": 1.31, "unenhanced_sommerfeld_coefficient_mJ_per_K2_per_mol_of_atoms": 3.09, "density_g_per_cm3": 13.66, "volume_Å3_per_atom": 13.91, "magnetic_order": "none", "formation_energy_with_spin_orbit_eV_per_atom": -0.01, "band_gap_with_spin_orbit_eV": 0.0, "states_at_fermi_level_with_spin_orbit_per_eV_per_atom": 1.28, "dimensions_of_bonding": 3, "is_polar": false, "nearest_neighbours_Å": {"Rh–Pt": 2.7, "Rh–Rh": 2.7}, "neighbours": {"Rh1": "12 Rh at 2.70 Å [cuboctahedron]", "Rh2": "10 Rh at 2.70 Å and 2 Pt at 2.70 Å [cuboctahedron]", "Pt": "12 Rh at 2.70 Å [cuboctahedron]"}, "lowest_mixture_of_other_formulas": [{"formula": "Rh8Pt", "space_group": "I4/mmm", "share_of_atoms": 0.75, "formation_energy_eV_per_atom": -0.012, "structure_is_from": "Alexandria"}, {"formula": "Rh5Pt", "space_group": "Cmmm", "share_of_atoms": 0.25, "formation_energy_eV_per_atom": -0.017, "structure_is_from": "Alexandria"}], "energy_above_that_mixture_meV_per_atom": 7}, "structure": {"cell": {"a": 7.634}, "sites": [["Rh", "4a", 0, 0, 0], ["Rh", "24d", 0, 0.25, 0.25], ["Pt", "4b", 0.5, 0.5, 0.5]], "relaxed_in": "r²SCAN", "before_relaxation": {"source": "a calculated one from the Alexandria database", "space_group": "Fm-3m", "cell": {"a": 7.716}, "sites": [["Rh", "4a", 0, 0, 0], ["Rh", "24d", 0, 0.25, 0.25], ["Pt", "4b", 0.5, 0.5, 0.5]]}}, "notes_on_the_results": {"notes": ["The relaxed crystal is itself among the listed phases, one from Alexandria.", "No lower state came from starting with parallel or opposed spins. The first, coarse run had moments, which died in the relaxation."]}, "run_times": {"relaxation_and_ground_state": ["The learned potential PET-MAD, first guess at the structure, which DFT may not use (8 atoms): 8 s on 4 vCPUs (Intel Xeon).", "r²SCAN single point, 11 runs (8 atoms): from 3 s (7×7×7 k-mesh, light settings) to 16 s (7×7×7 k-mesh, spin-polarised, light settings) on 4 vCPUs, summing to 93 s.", "r²SCAN relaxation, 2 runs (8 atoms, 7×7×7 k-mesh, spin-polarised): 13 s (4 steps) and 13 s (5 steps) on 4 vCPUs (Intel Xeon 6975P-C).", "r²SCAN single point with band energies (8 atoms, 432 k-points, bands at 72 k-points): 9 s on 4 vCPUs (Intel Xeon 6975P-C).", "r²SCAN single point with density of states (8 atoms, 6×6×6 k-mesh, 12×12×12 k-mesh for the density of states): 6 s on 4 vCPUs (Intel Xeon 6975P-C).", "r²SCAN+SOC single point with density of states (8 atoms, 6×6×6 k-mesh, 12×12×12 k-mesh for the density of states): 27 s on 4 vCPUs (Intel Xeon 6975P-C).", "Together these used 11 vCPU-minutes."]}}